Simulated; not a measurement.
{"formula": "RuIr2Zn", "space_group": "P4/mmm", "property": "Mössbauer parameters", "of": {"nucleus": "193Ir"}, "method": {"name": "r²SCAN", "program": "dft", "known_error": "These runs use's own PAW data, which differ from the ground state's."}, "notes": ["Spin–orbit coupling is left out, which can move the gradients at and beside Ir. In our tests it moved some heavy elements' by next to nothing, and Bi's in Bi₂Se₃ by over half."], "values": {"sites": {"Ir": {"isomer_shift_mm_per_s": 0.24, "quadrupole_splitting_mm_per_s": 2.0, "Vzz_1e21_V_per_m2": 13.0, "asymmetry": 0, "Vzz_axis": "along c"}}}, "structure": {"cell": {"a": 2.732, "c": 7.405}, "sites": [["Ru", "1a", 0, 0, 0], ["Ir", "2h", 0.5, 0.5, 0.2467], ["Zn", "1b", 0, 0, 0.5]], "relaxed_in": "r²SCAN", "starting_structure": "a calculated one from the Alexandria database"}, "ground_state": {"method": "r²SCAN", "program": "dft", "energy_above_hull_meV_per_atom": 27, "magnetic_order": "none"}, "notes_on_the_results": {"notes": ["The parameters are for atoms at rest. Velocities are for the γ ray of 73 keV. The splitting has the sign of eQVzz, for the ground level's tabulated quadrupole moment Q of +751 mb (Stone, IAEA, INDC(NDS)-0833, 2021).", "By Löwdin's projections in the DFT code, Ir's d orbitals hold 8.06 electrons, and dxy + dx²−y² − (dxz + dyz)/2 − dz² is −0.10, with z along the axis of Vzz. These counts move charge from anions to cations, so they compare only between sites with like neighbours, and to about 0.03 electron. A positive imbalance makes Vzz more positive, but uneven p orbitals, which aren't counted, often outweigh it.", "The isomer shift is against Ir metal, from the density at the nucleus by a straight line that is fitted to the measured shifts of 7 sites. So few sites make the known error itself unsure, and five of them are complex ions, which we calculated in salts of our own choice."]}, "run_times": {"this_property": ["r²SCAN single point with electric field gradients (4 atoms, 18,000 k-points): 2.2 min on 4 vCPUs (Intel Xeon).", "r²SCAN single point with electric field gradients on a coarser k-mesh as a check (4 atoms, 7,056 k-points): 38 s on 4 vCPUs (Intel Xeon).", "r²SCAN single point (4 atoms, 3,888 k-points): 24 s on 4 vCPUs (AMD EPYC).", "Together these used 13 vCPU-minutes."]}}